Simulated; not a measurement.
{"formula": "Ag2CdSiTe2Se2", "space_group": "C2", "property": "point defect", "of": {"defect": "Al on Si's site"}, "method": {"name": "HSE06 supercell at one k-point, with the atoms held where r²SCAN+rVV10 left them after a search in PBEsol, and corrected for its size", "program": "VASP 6.6.1, with our DFT code for the band gap and the permittivities, and pydefect 0.10.1 for the correction"}, "notes": ["Charges from +1 to −1 were calculated, in a supercell of 48 atoms whose images lie 11.4 Å apart. There, at one mean-value k-point, away from Γ, VASP relaxed eight defect structures with PBEsol, and then, with r²SCAN+rVV10, the best at each charge that the defect held. A relaxation stops, often at its first step in the second functional, once it is predicted to gain under 4 meV more in the first or 8 meV in the second, and that gain is counted. One that runs out of steps may have up to 50 meV left. The size correction (after Kumagai and Oba) uses a static permittivity of 10.2 to 11.5 by axis.", "Only the nearest neighbours are listed, so longer bonds may be left out.", "The remaining notes are on the crystal's structure and ground state.", "r²SCAN+rVV10 puts Cu's and Ag's filled d levels too high, so such a compound's gap is typically 0.6 to 1.1 eV too narrow, and can close.", "With spin–orbit coupling a gap in r²SCAN+rVV10 is usually too narrow, so it needn't be nearer the real one than the gap without."], "caution": "Some of these results are doubtful; see the notes after them.", "structure": {"cell": {"a": 13.541, "b": 6.044, "c": 6.004, "beta": 114.75}, "sites": [["Ag", "4c", 0.2487, 0, 0.2842], ["Cd", "2a", 0, 0.533, 0], ["Si", "2b", 0, 0.051, 0.5], ["Te", "4c", 0.1277, 0.8039, 0.8387], ["Se", "4c", 0.1102, 0.253, 0.3738]], "relaxed_in": "r²SCAN+rVV10", "starting_structure": "a calculated one from the Open Quantum Materials Database"}, "values": {"host_band_gap_eV": 1.33, "stable_charges": [0, -1], "transition_levels": [{"charges": "0/-1", "above_valence_band_eV": null, "below_conduction_band_eV": null}]}, "ground_state": {"method": "r²SCAN+rVV10", "program": "our DFT code", "energy_above_hull_meV_per_atom": 60, "magnetic_order": "none"}, "notes_on_the_results": {"notes": ["VASP then ran HSE06 on three of the defect's structures and on the perfect cell, with the atoms held. Those are the states that were stable in r²SCAN or might become so, and the hybrid hasn't tested any other charge. The valence-band top is the perfect cell's highest level, moved by r²SCAN's step from its k-point to the true top, and the gap of 1.3 eV is HSE06's by our DFT code. These values leave out spin–orbit coupling, which narrows the ground state's gap by 0.11 eV.", "A carrier is widely spread in the hybrid. In so small a cell its exchange with itself and the size correction then make its level too deep, so that isn't settled. In our tests such acceptors came out 0.15 to 0.35 eV deeper than measured.", "As the Fermi level rises through the gap, the defect's charge goes from 0 to −1. (0/−1) isn't settled, and came out 0.20 eV above the valence-band top and 1.13 eV below the conduction-band bottom. No positive state was found to be stable in the gap (though the crossing (+1/0) lies only 0.07 eV inside the valence band).", "Counting from the valence-band top, the study from r²SCAN+rVV10's energies, in the same gap, has (0/−1) at 0.10 eV.", "At a charge of −1, it has 2 Se at 2.37 Å and 2 Te at 2.61 Å, where Si had 2 Se at 2.29 Å and 2 Te at 2.53 Å. At a charge of 0, with one unpaired electron and 49% of the atoms' spin on four Te, two Se and two Ag, it has 2 Se at 2.38 Å and 2 Te at 2.63 Å, where Si had 2 Se at 2.29 Å and 2 Te at 2.53 Å.", "At a charge of 0 a carrier has a wide orbital, which in so small a cell gains up to 0.10 eV too much by exchange with itself, so it may be bound that much less."], "on_the_method": {"known_error": "Only two deep acceptors' levels were checked, which were 0.06 and 0.13 eV deeper than measured."}}, "run_times": {"this_property": ["Our DFT code, r²SCAN single point, 2 runs (8 atoms): 10 s (48 k-points) and 22 s (200 k-points) on 4 vCPUs.", "Our DFT code, r²SCAN single point with band energies, 3 runs (8 atoms, 96 k-points): from 16 s (bands at 17 k-points) to 44 s (bands at 180 k-points) on 4 vCPUs, summing to 96 s.", "Our DFT code, HSE06 single point with band energies (8 atoms, 75 k-points, bands at 2 k-points): 2.4 min on 16 vCPUs (AMD EPYC).", "Our DFT code, HSE06 single point (8 atoms, 75 k-points): 1.8 min on 16 vCPUs (AMD EPYC).", "Our DFT code, r²SCAN single point with band energies (8 atoms, 100 k-points, bands at 4 k-points): 16 s on 4 vCPUs (AMD EPYC).", "Our DFT code, r²SCAN DFPT Γ-point phonons, permittivity and Born charges with their ground state (8 atoms, 96 k-points, 648-point k-mesh for the density and further k-points of its own for the field's response): 3.2 min on 16 vCPUs (AMD EPYC).", "pydefect, finite-size charge corrections, 10 runs: 1 to 3 s each on 4 vCPUs, summing to 20 s.", "Its runs, timed or not, include those on the perfect crystal, and the semilocal search for the defect's structures."]}}